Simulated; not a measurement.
{"formula": "Hf2Zr7Rh2", "space_group": "C2/m", "property": "electric field gradients and quadrupole couplings", "method": {"name": "r²SCAN", "program": "dft", "known_error": "In our tests on 74 crystals, none a known magnet or with a U, 83 quadrupole couplings lay typically 10% from the measured ones, but small ones can be far off, and in four salts with nearly degenerate d orbitals Fe's Mössbauer splittings were mostly 1.6 to 3 times too large."}, "notes": ["The gradients are for atoms at rest. Vzz is the tensor's principal value of largest size. A coupling is the size of eQVzz/h, for the isotope's tabulated quadrupole moment Q (Stone, IAEA, INDC(NDS)-0833, 2021). A site's number counts its element's sites in the structure's order.", "Spin–orbit coupling is left out, which can move the gradients at and beside Hf. In our tests it moved some heavy elements' by next to nothing, and Bi's in Bi₂Se₃ by over half.", "The gradients are those of the magnetic state, whose order, uneven filling of the orbitals or slight distortion can give a site a gradient or an asymmetry that the structure's symmetry forbids. Where it makes a site's atoms differ, the largest is given. An NQR line leaves out the hyperfine field of that order, which would split it."], "caution": "Some of these results are doubtful; see the notes after them.", "values": {"sites": {"Hf": {"Vzz_1e21_V_per_m2": -11.6, "asymmetry": 0.9, "Vzz_axis": "along b", "isotope": "177Hf", "quadrupole_coupling_size_MHz": 947, "highest_NQR_line_MHz": 185}, "Zr1": {"Vzz_1e21_V_per_m2": 10.1, "asymmetry": 0.03, "isotope": "91Zr", "quadrupole_coupling_size_MHz": 43.1, "highest_NQR_line_MHz": 12.9}, "Zr2": {"Vzz_1e21_V_per_m2": -5.13, "asymmetry": 0.84, "isotope": "91Zr", "quadrupole_coupling_size_MHz": 21.8, "highest_NQR_line_MHz": 5.92}, "Zr3": {"Vzz_1e21_V_per_m2": 6.6, "asymmetry": 0.3, "isotope": "91Zr", "quadrupole_coupling_size_MHz": 28.1, "highest_NQR_line_MHz": 8.28}, "Rh": {"Vzz_1e21_V_per_m2": -8.38, "asymmetry": 0.3}}}, "structure": {"cell": {"a": 5.6, "b": 8.735, "c": 10.044, "beta": 105.35}, "sites": [["Hf", "4g", 0, 0.2845, 0], ["Zr", "2c", 0, 0, 0.5], ["Zr", "4i", 0.139, 0, 0.7928], ["Zr", "8j", 0.0799, 0.3296, 0.6672], ["Rh", "4i", 0.2444, 0, 0.083]], "relaxed_in": "r²SCAN", "starting_structure": "a calculated one from the Alexandria database"}, "ground_state": {"method": "r²SCAN", "program": "dft", "energy_above_hull_meV_per_atom": 116, "magnetic_order": "ferromagnetic", "kind_of_order_is_decided_in_this_method": false}, "notes_on_the_results": {"notes": ["At Zr1, Zr2, Zr3 and Rh, a coarser mesh of k-points may change the gradient by up to a quarter, or by 0.04 × 10²¹ V/m² where it is small.", "Where the asymmetry is near 1, Vzz's sign and axis say little.", "The remaining notes are on the crystal's structure and ground state.", "The magnetic order is undecided, since the lowest states are too close to rank with confidence. DFT often gives a metal weak moments that the real one lacks, so this one's may not be real."]}, "run_times": {"this_property": ["r²SCAN single point with electric field gradients, 2 runs (11 atoms, spin-polarised): 1.8 min (1,008 k-points) and 2.4 min (384 k-points) on 16 vCPUs."]}}